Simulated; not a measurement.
{"step": "Al(C2H5)2* + CuCl* → Al(C2H5)2Cl* + Cu*", "face": "θ-CuAl₂(101)", "about": "Part of a network of reactions for the thermal atomic layer deposition of CuAl2 on itself. The slab was cut from the crystal at rev-vdW-DF2's lattice (a = 6.044, c = 4.870 Å), and is 6.3 Å thick, with its lowest 42% of atoms held and Al and Cu outermost. In rev-vdW-DF2 its surface energy is 20% above that of the lowest face that was tried, (001), at chemical potentials midway between those of the film's equilibria with its two neighbouring solids. In rev-vdW-DF2's tests of this slab with Cl, CO and an adatom, a finer k-mesh than the energies' moved an energy of adsorption by up to 0.03 eV (2.5%), a wider cell (where the site was the same) by 0.01 eV (1.1%), and more held layers by 0.11 eV (10.4%), where the percentages are of those energies' mean size. By rev-vdW-DF2's static energies this ending would take up more Al even at the film's Al-poor limit, so a lone fragment here binds to a face that would probably be partly covered. The film is taken to be this form of the crystal, though it may grow in another, or be amorphous.", "method": "Plane-wave PAW DFT in our DFT code. rev-vdW-DF2 made the structures and vibrations, from starts that learned potentials proposed, and r²SCAN+rVV10, optB88-vdW and RPBE are single points on those structures. optB88-vdW is close kin to rev-vdW-DF2, so their agreement shows little, and RPBE has no dispersion, so it binds large fragments too weakly. A star marks what is adsorbed. Each fragment is alone in its cell on a clean face, where a film that grows is crowded and rough. Energies are electronic, with no zero-point energy unless they say so. The slab is Al48Cu24, with its lowest 30 atoms held, in a cell of 1.41 nm² by 25 Å, with a dipole correction. Its k-mesh is 2×2 shifted for structures and 3×3 shifted for energies, which are extrapolated from a Gaussian smearing of 0.2 eV. Each energy had a search for lower electronic states. rev-vdW-DF2's also tested for a magnet, and the other methods have spin only where it found one. Wavenumbers are with the slab held still, so by the reduced mass the stretch of a bond to one of its atoms is too low, by up to about half where that atom is much the lighter. Reactants and products are each at their lowest found, and apart, from runs that aren't among those timed here. For a metal complex that any cycle doses, a whole silane, H2, O2, O3 and N2O, that is only among the forms in which it lands from the gas. Atoms count as bonded within 1.22 times the sum of their covalent radii plus 0.1 Å, and hollows of different stacking aren't told apart.", "search": "The learned potential PET-MAD began 36 scans and 80 guesses with the bonds half made, and refined the lowest, which it also tried at 24 other places. Another learned potential climbed from 32 copies of the lowest tops. DFT tried 1 of the lowest paths, and a lower one may exist. Moves between sites and conformers are taken to be faster than the step. One calculator jumped between all these structures, which is the likely cause of any warning on its trajectory's energy.", "known_errors": ["Against 15 barriers of small molecules on Ru, Rh, Ir and NiAl, derived from measurements (three are those of functionals that match molecular beams, one of them RPBE), the mean absolute error was 0.41 eV (46% of the mean size) in rev-vdW-DF2, 0.50 (55%) in r²SCAN+rVV10, 0.35 (39%) in optB88-vdW and 0.16 (18%) in RPBE. On average rev-vdW-DF2 put the 7 from the gas 0.56 eV (77%) too low, the 5 splittings on the surface 0.29 eV (31%) too low and the 3 recombinations 0.28 eV (22%) too high. In rev-vdW-DF2, 29 differences between them of over 0.2 eV (0.87 on average) were 58% off, and 86% had the right sign. So rev-vdW-DF2 missed our pass mark (0.2 eV and 25%, with differences under 50% off and 85% right in sign). RPBE met it. Trends between faces are barely tested. No measured case had a halogen, a precursor or a large ligand, or was on Mo or a silicide.", "In all 26 whole reactions that were checked against tabulated enthalpies (of metal halides, carbonyls and RuO₄), all four methods put the way from the gaseous precursor to the film too far uphill, by a mean 1.6 to 1.9 eV a molecule (47% to 57% of the mean size). Their spread doesn't show this error, and how it's shared among the steps is unknown.", "A random 162 steps were searched again on PET-MAD alone, about three times as hard and from another seed. In rev-vdW-DF2 its top was over 0.1 eV lower (about 14% of a typical barrier) in 24, and that much higher in 11. Only 10 of the lower ones were converged saddles that lead to the products, and those were at most 0.5 eV lower.", "As a test of the program alone, VASP made r²SCAN+rVV10 single points on the same structures for 1099 steps of smaller fragments without spin. Its barriers differed from our DFT code's by a mean 0.004 eV (0.6% of their mean size), and by at most 0.03."], "outcome": "The top is a saddle that was converged on DFT's forces, with a negative curvature along its mode. DFT relaxations from its two sides gave the structures before and after it. Those could stop at 0.05 eV/Å, so either may be a shelf and no true minimum. It's the highest point of a path of several stages, not all of which DFT followed.", "top_above_the_reactants_eV": {"rev-vdW-DF2": 0.0, "r²SCAN+rVV10": 0.01, "optB88-vdW": -0.01, "RPBE": 0.08, "range": "0.09 eV, of values near zero (0.02 eV without RPBE)"}, "reaction_energy_eV": {"rev-vdW-DF2": -0.32, "r²SCAN+rVV10": -0.33, "optB88-vdW": -0.35, "RPBE": -0.25, "range": "0.10 eV, 32% of their mean size (0.03 eV without RPBE)", "signs": "agree"}, "rates": {"about": "By transition-state theory, at kT/h over the highest in free energy of the top and the two sides, with no tunnelling, diffusion or count of equivalent paths. Where two fragments meet, a constant is per site, and is to be multiplied by both coverages. The adsorbate's atoms vibrate harmonically on a rigid slab, with imaginary modes and those under 50 cm⁻¹ raised to that, which understates the entropy of what is loosely bound.", "°C": [200, 300, 400], "forward": {"rev-vdW-DF2_zero_point_change_to_the_top_eV": 0.0, "rev-vdW-DF2_prefactor_over_the_top_at_300_°C_per_s": "5.6e+11", "log10_rate_constant_per_s": {"rev-vdW-DF2": [11.8, 11.8, 11.8], "r²SCAN+rVV10": [11.6, 11.6, 11.7], "optB88-vdW": [11.9, 11.9, 11.8], "RPBE": [10.9, 11.1, 11.2], "range": [1.0, 0.8, 0.6], "range_without_RPBE": [0.3, 0.3, 0.1]}}, "backward": {"rev-vdW-DF2_zero_point_change_to_the_top_eV": 0.0, "rev-vdW-DF2_prefactor_over_the_top_at_300_°C_per_s": "2.1e+12", "log10_rate_constant_per_s": {"rev-vdW-DF2": [8.9, 9.5, 9.9], "r²SCAN+rVV10": [8.7, 9.3, 9.8], "optB88-vdW": [8.8, 9.4, 9.8], "RPBE": [8.8, 9.4, 9.9], "range": [0.2, 0.2, 0.1], "range_without_RPBE": [0.2, 0.2, 0.1]}}}, "in_rev-vdW-DF2": {"apart": {"Al(C2H5)2*": "Al to 1 Al and 1 Cu", "CuCl*": "Cu to 5 Al and 1 Cu; Cl to 1 Al", "Al(C2H5)2Cl*": "Al to 1 Al and 1 Cu; Cl to 1 Al", "Cu*": "Cu to 5 Al and 1 Cu"}, "along_the_path": {"before": {"eV_against_the_top_on_the_structures_mesh": -0.13, "parting_Cu16–Cl17_Å": 2.4, "forming_Al1–Cl17_Å": 2.57, "bonded": "Al to 1 Cu; Cu to 5 Al and 1 Cu; Cl to 1 Al"}, "top": {"eV_against_the_top_on_the_structures_mesh": 0.0, "parting_Cu16–Cl17_Å": 2.96, "forming_Al1–Cl17_Å": 2.56, "bonded": "Al to 1 Cu; Cu to 5 Al and 1 Cu; Cl to 1 Al"}, "after": {"eV_against_the_top_on_the_structures_mesh": -0.08, "parting_Cu16–Cl17_Å": 3.92, "forming_Al1–Cl17_Å": 2.48, "bonded": "Al to 1 Al and 1 Cu; Cu to 5 Al and 1 Cu; Cl to 1 Al"}}, "at_the_top": {"bonds_to_the_slab_Å": {"Al1–Cu(s)": [2.5], "Cu16–Al(s)": [2.36, 2.58, 2.6, 2.61, 2.62], "Cu16–Cu(s)": [2.52], "Cl17–Al(s)": [2.32]}, "own_bonds_Å": {"Al1–C2": 2.0, "C2–C5": 1.54, "Al1–C9": 1.98, "C9–C12": 1.53, "Al1–Cl17": 2.56}, "bader_charge_e": -1.14, "bader_charges_e": {"Al1": 2.05, "C2": -0.66, "C5": 0.03, "C9": -0.64, "C12": 0.03, "Cu16": -0.9, "Cl17": -0.83}, "work_function_eV": {"clean": 4.6, "with_it": 4.6}, "d_band_centre_of_the_bonded_atoms_when_clean_eV": -3.3, "largest_move_of_a_slab_atom_Å": 0.25, "wavenumbers_cm-1": "39i 10i 31 56 63 83 100 103 114 119 123 130 151 164 221 222 233 256 318 513 562 603 609 892 901 923 934 969 1008 1155 1162 1212 1213 1345 1360 1379 1384 1421 1443 1444 1453 2882 2888 2892 2921 2925 2927 2944 2957 2975 2990", "structure_Å": "Al1 0.00 0.00 2.13; C2 1.20 1.43 2.82; H3 2.24 1.06 2.82; H4 1.21 2.31 2.14; C5 0.79 1.88 4.23; H6 1.46 2.67 4.62; H7 -0.23 2.29 4.25; H8 0.81 1.05 4.95; C9 -1.45 -0.63 3.33; H10 -0.94 -0.97 4.25; H11 -2.02 0.28 3.62; C12 -2.40 -1.70 2.82; H13 -1.86 -2.62 2.50; H14 -2.96 -1.34 1.94; H15 -3.14 -2.01 3.57; Cu16 3.15 -0.65 0.21; Cl17 1.55 -2.03 2.27; Cu(s) -0.52 -0.31 -0.31; Al(s) 3.57 -0.18 -2.06; Al(s) 4.59 -2.66 -0.67; Al(s) 1.51 1.19 -0.62; Cu(s) 5.61 -0.35 -0.26; Al(s) 1.05 -2.15 0.01; Al(s) 4.19 1.70 0.05"}}, "run_times": ["a search for a fragment's poses with the learned potential PET-MAD (87 atoms): 933 s on 16 vCPUs (Intel Xeon).", "a search for a step's saddles with the learned potential PET-MAD (89 atoms): 3,259 s on 16 vCPUs (Intel Xeon).", "rev-vdW-DF2 search for a saddle and its ends in our DFT code, with the learned potential PET-MAD choosing the steps (89 atoms): 796 s on 16 vCPUs (Intel Xeon).", "rev-vdW-DF2 relaxation of a slab in our DFT code (72 atoms): 53 s on 16 vCPUs (Intel Xeon).", "rev-vdW-DF2 single point on a slab in our DFT code, with a search for lower electronic states, 3 runs (72 to 89 atoms): 18 to 323 s each on 16 vCPUs (AMD EPYC, Intel Xeon).", "r²SCAN+rVV10 single point on a slab in our DFT code, with a search for lower electronic states, 2 runs (72 to 89 atoms): 161 to 322 s each on 16 vCPUs (AMD EPYC, Intel Xeon).", "optB88-vdW single point on a slab in our DFT code, with a search for lower electronic states, 2 runs (72 to 89 atoms): 32 to 112 s each on 16 vCPUs (Intel Xeon).", "RPBE single point on a slab in our DFT code, with a search for lower electronic states, 2 runs (72 to 89 atoms): 27 to 72 s each on 16 vCPUs (AMD EPYC, Intel Xeon).", "searches for saddles and their ends with a learned potential, and not DFT (89 atoms): 32 s on one shared H100.", "rev-vdW-DF2 force constants of an adsorbate by finite differences in our DFT code, 3 runs (89 atoms): 358 to 1,029 s each on 16 vCPUs (AMD EPYC, Intel Xeon)."]}